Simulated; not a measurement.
{"formula": "Cs6AuH2Br3", "space_group": "C2/m", "property": "spin–orbit splittings at the band edges", "method": {"name": "r²SCAN with spin–orbit coupling", "program": "dft", "known_error": "In our tests on 11 semiconductors with no atom heavier than tellurium, r²SCAN's split-off energies were typically 5% under the measured ones (in Carrier and Wei, arXiv:cond-mat/0403409), while its gaps are usually too narrow, and its spin splittings have had only one test against measurement (Sakano et al., arXiv:1205.3005)."}, "notes": ["The bands, and so the gap, were made self-consistent with spin–orbit coupling, with no atom moved.", "The crystal has an inversion, which with time reversal keeps every level twofold, so no band's spins are split.", "Coordinates of k are in the reciprocal axes of the conventional cell.", "The remaining notes are on the crystal's structure and ground state.", "In our tests on compounds of Rh, Ir, Pd, Pt or Au with oxygen or a halogen, the gap in r²SCAN+rVV10 was typically 30 to 50% narrower than HSE06's, which may itself be too wide."], "values": {"r²SCAN_gap_without_the_coupling_eV": 2.99, "r²SCAN_gap_with_the_coupling_eV": 2.91, "valence_top_at": "zone-boundary point k = (0.5, 0.5, −0.5)", "conduction_bottom_at": "zone-boundary point k = (1, 0, −0.5)", "valence_spin_splitting_meV": 0, "valence_spin_splitting_coefficient_α_eV_Å": 0, "conduction_spin_splitting_meV": 0, "conduction_spin_splitting_coefficient_α_eV_Å": 0}, "structure": {"cell": {"a": 21.368, "b": 4.906, "c": 9.865, "beta": 103.54}, "sites": [["Cs", "4i", 0.1689, 0, 0.1076], ["Cs", "4i", 0.1736, 0, 0.569], ["Cs", "4i", 0.4874, 0, 0.7444], ["Au", "2a", 0, 0, 0], ["H", "4i", 0.3286, 0, 0.6589], ["Br", "2c", 0, 0, 0.5], ["Br", "4i", 0.3388, 0, 0.167]], "relaxed_in": "r²SCAN+rVV10", "starting_structure": "a calculated one from the Alexandria database"}, "ground_state": {"method": "r²SCAN+rVV10", "program": "dft", "energy_above_hull_meV_per_atom": 62, "magnetic_order": "none"}, "notes_on_the_results": {"notes": ["Without the coupling, neither edge is a threefold level that lies clear of the other bands, so no split-off energy is given."]}, "run_times": {"this_property": ["r²SCAN single point (12 atoms, 24 k-points): 17 s on 4 vCPUs (Intel Xeon).", "r²SCAN single point (12 atoms, 96 k-points): 8 s on 16 vCPUs (Intel Xeon).", "r²SCAN single point with band energies, 2 runs (12 atoms, 24 k-points): 10 s (bands at 39 k-points) and 15 s (bands at 60 k-points) on 16 vCPUs (Intel Xeon).", "r²SCAN+SOC single point with band energies (12 atoms, 24 k-points, with a search for the band edges over many further k-points): 25 s on 16 vCPUs (Intel Xeon).", "Together these used 17 vCPU-minutes."]}}